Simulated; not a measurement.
{"formula": "MnCuAl2", "space_group": "P4/mmm", "property": "orbital make-up of the electronic states", "method": {"name": "r²SCAN, with Löwdin's projections of the states", "program": "our DFT code", "known_error": "In our tests on 61 crystals, our DFT code and VASP agreed within 0.05 eV on a centre and 1 point on a share nine times in ten, but another choice of orbitals often changes a share by 10 to 60% of itself, and typically moves a centre by 0.1 eV, or by 0.3 for an early metal's d and 0.7 for a metal's p."}, "notes": ["Our DFT code projects the states on free atoms' orbitals, made orthogonal by Löwdin's method, and our own script averages over energy, so counts and shares are approximate.", "A shell's centre is the mean energy of the middle 80% of its filled states, over all its element's atoms, and its marks are the means around their 10% and 90% points. Its count includes its share of the bonds, so a formally empty shell has one too.", "Energies are from the Fermi level, and states are counted down to −12 eV, or −17 for Al 3p. A shell may have gaps between its marks, so its centre is a mean and needn't be a level. Weight in a distant band can pull a mark far out, and the centre too.", "Densities of states are of both spins, and are converged to about 5%, except beside narrow peaks and in dips. Those at the Fermi level are averaged over about 0.1 eV, so beside a steep edge they take in its tail.", "The rest of the states lies in shells that aren't named, such as most elements' outer s, or in no orbital, as between the atoms. Most metals' empty p shells aren't projected on, so their neighbours' counts and shares take in part of that weight.", "The remaining notes are on the crystal's structure and ground state.", "r²SCAN can give a metal moments that are too large, or that the real one lacks, and can choose the wrong order."], "structure": {"cell": {"a": 3.915, "c": 3.468}, "sites": [["Mn", "1a", 0, 0, 0], ["Cu", "1c", 0.5, 0.5, 0], ["Al", "2e", 0, 0.5, 0.5]], "relaxed_in": "r²SCAN", "starting_structure": "a calculated one from the Alexandria database"}, "values": {"filled_shells": {"Mn 3d": {"electrons_per_atom": 5.9, "centre_eV": -2.5, "lower_mark_eV": -4.5, "upper_mark_eV": -0.7}, "Cu 3d": {"electrons_per_atom": 9.7, "centre_eV": -3.85, "lower_mark_eV": -4.9, "upper_mark_eV": -2.6}, "Al 3p": {"electrons_per_atom": 2.5, "centre_eV": -4.1, "lower_mark_eV": -8.1, "upper_mark_eV": -0.9}}, "states_at_the_fermi_level_per_eV_per_atom": 0.34, "mean_states_per_eV_per_atom_in_ranges_from_the_fermi_level": {"−1.5 to 0 eV": 0.47, "−0.3 to 0 eV": 0.41, "0 to 0.3 eV": 0.34, "0 to 1.5 eV": 0.38}, "shares_at_the_fermi_level_percent": {"Mn 3d": 50, "Al 3p": 30, "Cu 3d": 6, "the rest": 14}, "states_at_the_fermi_level_per_eV_per_atom_of_its_element": {"Mn 3d": 0.69, "Cu 3d": 0.081, "Al 3p": 0.21}}, "ground_state": {"method": "r²SCAN", "program": "our DFT code", "energy_above_hull_meV_per_atom": 0, "magnetic_order": "ferromagnetic"}, "notes_on_the_results": {"notes": ["Within 1.5 eV of the Fermi level the density of states, per eV and atom and averaged over about 0.1 eV, is highest (0.68) at the upper end of that range. Within 1.5 eV of the Fermi level it is lowest (0.26) at +0.60 eV.", "The remaining notes are on the crystal's structure and ground state.", "The crystal's relaxation began in space group Cmmm with 4 atoms in the primitive cell, and ended within 0.03 Å of the higher symmetry of space group P4/mmm."]}, "run_times": {"this_property": ["Our DFT code, r²SCAN single point with density of states (4 atoms, 810 k-points, 5,491-point k-mesh for the density of states, spin-polarised): 67 s on 4 vCPUs (Intel Xeon)."]}}